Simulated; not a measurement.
{"formula": "K3CdB5O10", "space_group": "P2_1/c", "property": "Bader charges", "method": {"name": "r²SCAN, with Bader's analysis of the density", "program": "our DFT code", "known_error": "In our tests on over 100 crystals, our DFT code's and VASP's mean charges of an element differed by 0.01 e in the median, and by about 0.3 e at most, in perchlorates, where our DFT code's match a calculation with all the electrons."}, "notes": ["Sites are numbered by element in the order of the structure's list, and are given only where an element's atoms differ by 0.05 e or more.", "A Bader charge is not an oxidation state: in a salt it's usually smaller, and in an alloy it also counts how the atoms share the space.", "Our own script averages the atoms' charges, and gives any maximum of the density on a bond between two like atoms of a non-metal or metalloid to those atoms.", "The remaining notes are on the crystal's structure and ground state.", "The gap in r²SCAN is typically 20 to 30% too narrow, by our tests."], "values": {"mean_charges_e": {"K": 0.87, "Cd": 1.34, "B": 2.41, "O": -1.6}, "charges_of_unlike_sites_e": {"O1": -1.66, "O2": -1.56, "O3": -1.64, "O4": -1.53, "O5": -1.65, "O6": -1.54, "O7": -1.53, "O8": -1.64, "O9": -1.64, "O10": -1.64}, "mean_basin_volumes_Å3": {"K": 19.9, "Cd": 16.1, "B": 1.6, "O": 16.8}}, "structure": {"cell": {"a": 7.563, "b": 18.825, "c": 8.364, "beta": 120.75}, "sites": [["K", "4e", 0.1064, 0.0778, 0.132], ["K", "4e", 0.1334, 0.0636, 0.6959], ["K", "4e", 0.3076, 0.7471, 0.0735], ["Cd", "4e", 0.4113, 0.5891, 0.3638], ["B", "4e", 0.0251, 0.1858, 0.3461], ["B", "4e", 0.2748, 0.2178, -0.0123], ["B", "4e", 0.3558, 0.5718, 0.9839], ["B", "4e", 0.3765, 0.565, 0.7007], ["B", "4e", 0.4003, 0.1544, 0.5513], ["O", "4e", 0.07, 0.2415, 0.8836], ["O", "4e", 0.1619, 0.6667, 0.2866], ["O", "4e", 0.1802, 0.1372, 0.4466], ["O", "4e", 0.2748, 0.5462, 0.0815], ["O", "4e", 0.2811, 0.5457, 0.8017], ["O", "4e", 0.3275, 0.5279, 0.5452], ["O", "4e", 0.3057, 0.1477, 0.0033], ["O", "4e", 0.4298, 0.2319, 0.5656], ["O", "4e", 0.5024, 0.6246, 0.0487], ["O", "4e", 0.5067, 0.6226, 0.7608]], "relaxed_in": "r²SCAN", "starting_structure": "a measured one from the Crystallography Open Database"}, "ground_state": {"method": "r²SCAN", "program": "our DFT code", "energy_above_hull_meV_per_atom": 2, "magnetic_order": "none"}, "run_times": {"this_property": ["Our DFT code, r²SCAN single point with Bader charges (76 atoms, 48 k-points): 1.8 min on 16 vCPUs (AMD EPYC)."]}}